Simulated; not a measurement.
{"material": "amorphous Al₅₆Si₄₄ oxynitride with 5% N", "nominal_atomic_percent": {"Al": 20.91, "N": 3.13, "O": 59.53, "Si": 16.43}, "how_its_cells_were_made": "The learned potential PET-MAD-S 1.6 cooled 6 melts of about 100 atoms (starting temperature 3900 to 4200 K) at 86 to 92 K/ps, with its pressure corrected to DFT's, to 45% of their starting temperature, and then to 300 K in a few ps. VASP, in r²SCAN+rVV10 without spin, then relaxed each glass's atoms and volume at 0 K. Springs kept the hot anions from pairing. So fast a quench leaves more disorder than a real glass has, and the composition may really crystallise or unmix.", "cell": "Number 3 of 6. One cell's values scatter about the glass's.", "atoms_in_the_cell": {"Al": 21, "N": 3, "O": 59, "Si": 16}, "structure": {"method": "A learned potential's quench, last relaxed in r²SCAN+rVV10 by our DFT code.", "cubic_cell_side_angstrom": 10.661, "positions_angstrom": {"Al": [[3.89, 6.53, 6.78], [3.76, 0.09, 1.79], [7.61, 7.43, 0.85], [0.93, 2.7, 4.4], [10.58, 8.1, 10.2], [0.79, 5.84, 8.78], [9.08, 0.88, 3.92], [2.66, 7.22, 0.33], [0.09, 6.64, 3.8], [9.27, 10.13, 0.54], [6.83, 4.37, 0.28], [2.47, 1.86, 0.25], [0.83, 0.39, 8.96], [2.57, 9.2, 4.29], [9.79, 2.22, 6.34], [6.68, 1.67, 5.83], [6.65, 6.69, 6.96], [4.62, 2.64, 7.8], [7.46, 9.27, 5.75], [0.87, 9.23, 2.27], [3.77, 10.07, 9.24]], "N": [[5.45, 9.39, 8.79], [0.84, 8.47, 3.98], [0.81, 3.37, 6.18]], "O": [[8.89, 3.06, 7.6], [5.05, 1.56, 5.27], [8.97, 8.34, 0.16], [1.33, 3.34, 2.8], [1.22, 8.18, 0.81], [0.87, 1.52, 0.8], [0.41, 5.9, 7.11], [3.76, 7.99, 4.26], [7.52, 8.14, 7.03], [3.07, 2.2, 6.88], [9.07, 9.82, 5.11], [2.74, 3.59, 0.34], [10.06, 10.1, 2.09], [10.04, 3.81, 0.71], [3.33, 6.48, 1.69], [10.49, 9.95, 9.85], [1.49, 4.01, 8.63], [9.18, 1.41, 0.12], [6.87, 2.65, 0.73], [6.82, 0.1, 6.73], [7.46, 10.6, 0.89], [7.21, 0.92, 9.21], [5.54, 6.43, 3.13], [0.39, 9.01, 6.58], [7.33, 8.44, 2.21], [1.05, 5.42, 4.54], [5.33, 6.59, 5.72], [10.61, 1.34, 4.84], [7.45, 0.26, 3.48], [2.42, 5.91, 9.74], [5.25, 10.13, 2.22], [9.53, 7.24, 4.93], [2.46, 9.95, 2.63], [2.03, 1.73, 9.11], [6.31, 7.31, 10.41], [3.94, 4.29, 3.03], [5.38, 4.97, 0.94], [8.3, 1.93, 5.29], [6.3, 8.7, 4.58], [10.3, 6.14, 2.2], [3.74, 8.21, 10.01], [2.88, 5.17, 6.47], [6.27, 2.89, 7.14], [5.14, 6.73, 8.14], [7.16, 4.24, 9.27], [10.38, 6.12, 10.21], [2.85, 7.89, 6.93], [4.76, 0.99, 8.37], [2.91, 10.53, 5.4], [0.91, 7.71, 8.79], [3.35, 0.24, 0.07], [8.11, 5.63, 0.88], [0.27, 1.39, 7.59], [2.76, 2.3, 4.36], [2.15, 9.92, 8.37], [3.44, 1.84, 1.92], [7.48, 5.21, 6.87], [4.16, 3.94, 8.79], [9.48, 2.09, 2.65]], "Si": [[6.83, 9.94, 2.39], [10.25, 8.67, 5.18], [2.93, 3.08, 2.84], [1.29, 5.04, 6.08], [1.5, 2.58, 7.64], [5.25, 7.84, 9.37], [10.18, 2.27, 1.24], [6.18, 0.1, 8.27], [1.58, 8.57, 7.57], [7.53, 1.39, 0.07], [5.27, 7.5, 4.32], [9.76, 5.38, 0.91], [3.49, 1.34, 5.46], [4.55, 5.56, 2.17], [2.85, 4.33, 9.62], [7.54, 3.9, 7.77]]}}, "density": {"method": "The volume that VASP's r²SCAN+rVV10 gave after the learned potential's quench.", "known_error": "It was 4% from the measured density (root mean square) in 45 oxide glasses and dense films.", "g_per_cm3": 2.74}, "thermal_conductivity": {"method": "Calculated by the harmonic theory of Allen and Feldman, in r²SCAN+rVV10 without spin, by our plane-wave PAW DFT code. That relaxed the cell's atoms again at its volume, to 0.003 eV/Å, and found its force constants by perturbation theory, at 500 eV and Γ. They were interpolated to 4×4×4 wavevectors, with the long-ranged forces of the Born charges. A mode's diffusivity sums its couplings to the others by the heat flux, and we gave that sum's delta function a Gaussian's standard deviation of 1.6 meV, which is four spacings of the lower half of the modes. The modes have Bose–Einstein statistics, and the structure is frozen at every temperature. Anharmonicity, the long free paths of sound waves, any electrons' heat and a film's interfaces are left out.", "known_error": "It usually reads low, and it failed its check on films. For about 55 bulk oxide glasses at room temperature, it gave a median 0.8 of the measured value, and 0.65 to 1.1 for eight in ten. About a quarter of those were measured as diffusivities, which we multiplied by our own heat capacities. For 19 oxide and nitride films the median was 0.8 too, but that range was 0.5 to 1.6, and it predicted the changes between one laboratory's films no better than assuming none. In–Zn and In–Ga–Zn oxides read 0.45 to 0.75, and no oxide of Hf or Zr could be checked. Other temperatures are nearly unchecked, and the cold values can be much lower still, as Si₃N₄'s was at 100 K.", "at_300_k_w_per_m_k": 1.17, "along_x_y_and_z_at_300_k_w_per_m_k": [1.1, 1.25, 1.16], "by_temperature_w_per_m_k": {"100 K": 0.495, "150 K": 0.746, "200 K": 0.932, "250 K": 1.07, "300 K": 1.17, "400 K": 1.31, "500 K": 1.39, "600 K": 1.44}}, "dielectric_response": {"method": "Perturbation theory in r²SCAN+rVV10 by our DFT code, on a shifted 2×2×2 mesh, with the ions' part from the harmonic modes at Γ. One soft mode can dominate that part in a cell.", "known_error": "These weren't themselves checked against measurements. In 356 oxide cells both constants were a median 2% above those of a method in VASP, whose static constant erred by about 25% against measured oxides. That one was 1.6 to 1.8 times too high for five of nine films with much La or Zr, and only 0.4 to 0.6 of the four highest measured constants, those of Nb₂O₅, SrTa₂O₆, LaLuO₃ and a bismuth borate.", "electronic_dielectric_constant": 2.57, "static_dielectric_constant": 6.47, "mean_born_charges_e": {"Al": 2.74, "N": -2.01, "O": -1.74, "Si": 3.21}}, "run_times": ["r²SCAN+rVV10 relaxation, perturbation theory with a field and Allen–Feldman sums in our DFT code (99 atoms): 333 s on 16 vCPUs (AMD EPYC)."]}